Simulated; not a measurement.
{"formula": "K6PbBr8", "space_group": "R-3", "property": "electric field gradients and quadrupole couplings", "method": {"name": "r²SCAN+rVV10", "program": "dft", "known_error": "In our tests on 74 crystals, 83 quadrupole couplings of various elements lay typically 10% from the measured ones, and within 25% four times in five, though small ones can be far off."}, "notes": ["The gradients are for atoms at rest. Vzz is the tensor's principal value of largest size. A coupling is the size of eQVzz/h, for the isotope's tabulated quadrupole moment Q (Stone, IAEA, INDC(NDS)-0833, 2021). A site's number counts its element's sites in the structure's order.", "Spin–orbit coupling is left out, which can move the gradients at and beside Pb. In our tests it moved some heavy elements' by next to nothing, and Bi's in Bi₂Se₃ by over half.", "We haven't compared a gradient at Pb with measurement, so the known error doesn't cover it.", "The remaining notes are on the crystal's structure and ground state.", "Without spin–orbit coupling, the gap in r²SCAN+rVV10 of a halide of Tl or Pb is typically about 10% too narrow.", "With spin–orbit coupling a gap in r²SCAN+rVV10 is usually too narrow, so it needn't be nearer the real one than the gap without."], "structure": {"cell": {"a": 9.633, "c": 19.379}, "sites": [["K", "18f", 0.0143, 0.4002, 0.922], ["Pb", "3a", 0, 0, 0], ["Br", "6c", 0, 0, 0.3386], ["Br", "18f", 0.0095, 0.2617, 0.089]], "relaxed_in": "r²SCAN+rVV10", "starting_structure": "a calculated one from the Alexandria database"}, "values": {"sites": {"K": {"Vzz_1e21_V_per_m2": -0.64, "asymmetry": 0.76, "isotope": "39K", "quadrupole_coupling_size_MHz": 0.937, "highest_NQR_line_MHz": 0.511}, "Pb": {"Vzz_1e21_V_per_m2": 1.29, "asymmetry": 0.0}, "Br1": {"Vzz_1e21_V_per_m2": 0.75, "asymmetry": 0.0, "Vzz_axis": "along c", "isotope": "79Br", "quadrupole_coupling_size_MHz": 5.61, "highest_NQR_line_MHz": 2.8}, "Br2": {"Vzz_1e21_V_per_m2": 11.8, "asymmetry": 0.25, "Vzz_axis": "towards a neighbouring Pb", "isotope": "79Br", "quadrupole_coupling_size_MHz": 87.9, "highest_NQR_line_MHz": 44.4}}}, "ground_state": {"method": "r²SCAN+rVV10", "program": "dft", "energy_above_hull_meV_per_atom": 32, "magnetic_order": "none"}, "notes_on_the_results": {"notes": ["By Löwdin's projections, Br1's p orbital along the axis of Vzz holds 1.93 electrons, and the two across it 1.93 each on average; Br2's p orbital along the axis of Vzz holds 1.79 electrons, and the two across it 1.93 each on average. These counts move charge from anions to cations, so they compare only between sites with like neighbours, and to about 0.03 electron. In our tests an imbalance of under 0.2 electron followed the gradient poorly."]}, "run_times": {"this_property": ["r²SCAN+rVV10 single point with electric field gradients (15 atoms, 80 k-points): 5 s on 16 vCPUs (AMD EPYC).", "r²SCAN+rVV10 single point (15 atoms, 80 k-points): 6 s on 16 vCPUs (AMD EPYC).", "Together these used 2.9 vCPU-minutes."]}}